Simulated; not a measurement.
{"series": "Co adatoms on Ni(111), under strain", "what_changes": "the biaxial strain", "about": "These values are gathered from the members' own records, and the series may have further members that aren't given here. A pair of members is compared in the methods that have both. The methods disagree on it if two put it in opposite orders, each by more than any stated margin, and it's otherwise too close to tell if one is within that margin. Signs are counted likewise. A percentage is null where the mean size is within the margin. Agreement between methods doesn't show that they're right.", "quantities": [{"quantity": "barrier for hopping, in the easiest direction, in eV", "methods_and_checks": [{"for": ["3% of biaxial compression", "1.5% of biaxial compression", "1.5% of biaxial tension", "3% of biaxial tension"], "about": "Plane-wave PAW in the DFT code. Sites and paths were searched on a learned potential that was corrected to each member's first method, and were converged in every semilocal one, while any hybrid's values are single points. A barrier for hopping is the highest saddle on the lowest route that was found from the adatom's lowest site to a copy of it, less that site's energy. On flat faces, mostly of metals, r²SCAN+rVV10's barriers have a median error of 26% against 87 measurements, which misses our mark of 20%. No strained, capped, alloyed or partly covered metal was among them."}, {"for": ["no strain"], "about": "Plane-wave PAW in the DFT code. Sites and paths were searched on a learned potential that was corrected to each member's first method, and were converged in every semilocal one, while any hybrid's values are single points. A barrier for hopping is the highest saddle on the lowest route that was found from the adatom's lowest site to a copy of it, less that site's energy. On flat faces, mostly of metals, r²SCAN+rVV10's barriers have a median error of 26% against 87 measurements, which misses our mark of 20%."}], "members": [{"member": "3% of biaxial compression", "RPBE": 0.075, "r²SCAN+rVV10": 0.055}, {"member": "1.5% of biaxial compression", "RPBE": 0.09, "r²SCAN+rVV10": 0.063}, {"member": "no strain", "RPBE": 0.098, "r²SCAN+rVV10": 0.07}, {"member": "1.5% of biaxial tension", "RPBE": 0.101, "r²SCAN+rVV10": 0.074}, {"member": "3% of biaxial tension", "RPBE": 0.101, "r²SCAN+rVV10": 0.08}], "agreement": {"margin": 0.02, "r²SCAN+rVV10 against RPBE": {"on_each_member's_sign": {"agree": 5, "disagree": 0}, "on_each_pair's_order": {"agree": 1, "disagree": 0, "too_close_to_tell": 9}, "mean_difference": -0.0246, "mean_absolute_difference_as_percent_of_the_mean_size": 26.5, "mean_absolute_difference_in_changes_between_members_as_percent_of_their_mean_size": null}}}, {"quantity": "adsorption energy, in eV", "methods_and_checks": ["Plane-wave PAW in the DFT code. Sites and paths were searched on a learned potential that was corrected to each member's first method, and were converged in every semilocal one, while any hybrid's values are single points. An adsorption energy is from the clean slab and the free atom, and is negative where the atom binds. Against 26 measured adsorption energies of metal atoms, nearly all on metals, r²SCAN+rVV10's median error is 26% (0.53 eV; always guessing the measured median gives 15%), and it binds too strongly in 21. That misses our mark of 10%."], "members": [{"member": "3% of biaxial compression", "RPBE": -3.073, "r²SCAN+rVV10": -3.615}, {"member": "1.5% of biaxial compression", "RPBE": -3.087, "r²SCAN+rVV10": -3.644}, {"member": "no strain", "RPBE": -3.103, "r²SCAN+rVV10": -3.667}, {"member": "1.5% of biaxial tension", "RPBE": -3.126, "r²SCAN+rVV10": -3.671}, {"member": "3% of biaxial tension", "RPBE": -3.153, "r²SCAN+rVV10": -3.652}], "agreement": {"margin": 0.02, "r²SCAN+rVV10 against RPBE": {"on_each_member's_sign": {"agree": 5, "disagree": 0}, "on_each_pair's_order": {"agree": 4, "disagree": 0, "too_close_to_tell": 6}, "mean_difference": -0.541, "mean_absolute_difference_as_percent_of_the_mean_size": 17.4, "mean_absolute_difference_in_changes_between_members_as_percent_of_their_mean_size": 72.9}}}]}